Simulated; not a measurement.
{"film": "amorphous SiO₂ with one OH group to six Si", "guest": "Mn", "charge": "0", "method": "Plane-wave PAW DFT in our DFT code, at Γ, in fixed periodic cells with one added atom of the guest. Many starts were proposed by a learned potential, and r²SCAN found every structure here, with a cutoff of 330 eV, coarse grids and a held total spin. Energies are single points at those structures, with a free spin and the program's search for lower electronic states, in r²SCAN, r²SCAN+rVV10 and PBEsol at 570 eV, and in HSE06 and DD-PBE0 at 510 eV. (The cutoffs are smooth, and the program's warnings quote their upper ends, 10% higher.) Another method may prefer another site, spin or path than r²SCAN's. DD-PBE0 is PBE0 with 1/ε∞ of exact exchange, here 0.47. A full shell with a wide gap was tested for a magnetic state only in r²SCAN. There is no spin–orbit coupling, and no thermal or zero-point term. A cell's highest filled and lowest empty Kohn–Sham levels are given where they lie at the guest, shifted for its images, which can put them outside the gap.", "cells": "The film is modelled by 5 periodic cells, with no surface, which were chosen from 12 for a low energy and a wide gap. Each was built from chosen groups, with no dangling bond, by Wooten, Winer and Weaire's bond switching on our own rough springs, at a chosen 2.15 g/cm³, so its chemistry is assumed, and a deposited film has more defects. The learned potential PET-MAD-S 1.6 then relaxed each, with or without a brief anneal, and kept whichever of 60 or more local disturbances lowered it, and r²SCAN+rVV10 relaxed it to zero stress. This record uses 3 of them.", "check_against_measurements": "This film and charge haven't been checked. In the method's main check, which it missed, singly charged ions' barriers in SiO₂ and As₂Se₃ were about a quarter too low. Six looser comparisons were from 56% too low to 31% too high, and four disputed or doubtful measurements were missed by factors of 2 to 9.", "known_errors": "Cells' barriers scatter by a median 21% of their mean. A missed chain leaves a barrier too high, and a missed site too low. Searched twice as hard from another seed, 11 barriers under 2.8 eV moved by a mean of 7% (37% at worst). Higher ones are usually too high: 11 moved by a mean of 12% (39% at worst), mostly downwards. The RPA, at r²SCAN's structures, differed from 113 full shells' barriers by a mean of 4%, and VASP's r²SCAN from 14 barriers by 1%. In cells four times as large, 9 barriers at charge +1 moved by a mean of 1.4%, and 3 other saddles weren't found again. Real films have rarer and deeper traps, and other defects, than a few small cells do.", "film_alone": {"atoms_in_a_cell": {"Si": 36, "O": 75, "H": 6}, "density_g_per_cm3": 2.2, "r²SCAN_permittivity_at_Γ_as_a_median_of_three_cells": {"static": 3.94, "optical": 2.13}, "gap_at_Γ_eV": {"r²SCAN": 6.36, "r²SCAN+rVV10": 6.23, "PBEsol": 5.64, "HSE06": 7.5, "DD-PBE0": 10.59}}, "definitions": "A cell's barrier is the highest top on the lowest chain of hops found that takes the guest from its lowest site to a site at least 10 Å away, and counts from the lowest site. The search, in r²SCAN, pulled the guest from the low sites in many directions, ran elastic bands between some of them, converged the saddles that mattered, and relaxed to both sides of each. The other methods were run only at the first site and r²SCAN's one or two highest tops, so they can miss their own highest. It's that atom's own barrier, with no field and no other defect. The charge is the whole cell's, and the barrier has no correction for its images. The film's strain energy is that of its atoms as they stand, with the guest taken away, over the untouched film. Its lasting change compares the last site with the first, each emptied and relaxed. Two of the film's atoms count as bonded up to 0.33 Å over their covalent radii's sum, unless both are Si, Ge, B or P and they share two or more N, O or C neighbours. A bond is listed as broken or made only if their distance also changes by over 0.5 Å, and a metal's contacts with metals, Si or Ge aren't listed.", "this_charge's_mean_energy_over_the_stablest_at_mid-gap_eV": {"r²SCAN": 0.0, "HSE06": 0.15}, "mean_barrier_eV": {"r²SCAN": 2.88, "r²SCAN+rVV10": 2.87, "PBEsol": 2.61, "HSE06": 2.83, "DD-PBE0": 2.98}, "methods_spread_percent_of_r²SCAN's": 13, "methods_agree_on_the_cells'_order": true, "rates": {"about": "log₁₀ of the rate a second of such a move, from each method's mean barrier, with an assumed prefactor of 10¹³ a second, no field, and the film and the charge unchanged. An error of 0.2 eV is 1.5 powers of ten at 400 °C.", "100 °C": {"r²SCAN": -25.9, "r²SCAN+rVV10": -25.8, "PBEsol": -22.3, "HSE06": -25.2, "DD-PBE0": -27.2, "r²SCAN's_slowest_and_fastest_cells": [-31.8, -21.8]}, "400 °C": {"r²SCAN": -8.6, "r²SCAN+rVV10": -8.5, "PBEsol": -6.5, "HSE06": -8.2, "DD-PBE0": -9.3, "r²SCAN's_slowest_and_fastest_cells": [-11.8, -6.3]}}, "by_cell": {"cell 1": {"search": "116 pulls and 3 bands met 99 sites and 6 converged saddles, in 5,387 force calls, of which the last 4,107 gained little or nothing.", "barrier_eV": {"r²SCAN": 2.75, "r²SCAN+rVV10": 2.75, "PBEsol": 2.5, "HSE06": 2.74, "DD-PBE0": 2.98}, "r²SCAN": {"lowest_site": {"film's_bonds_changed": {"broken": {"O–H": 1}}, "neighbours_Å": "H 1.66, O 1.92, O 2.25, O 2.56", "guest's_Bader_charge_e": 1.32, "cell's_moment_μB": 5.0, "guest's_Hirshfeld_moment_μB": 4.7, "highest_filled_level": {"over_the_film's_valence_edge_eV": 2.73, "share_on_the_guest": 0.54}, "film's_strain_energy_eV": 5.91, "atoms_within_3.6_Å_of_the_guest_xyz": "H -1.19 0.30 -1.11; O 1.56 0.35 1.07; O -0.65 -1.42 1.62; O 1.10 -1.99 -1.17; H -0.25 -0.95 2.38; O -2.34 0.94 1.83; Si 2.77 -0.47 1.66; O 0.66 3.16 -1.05; O -1.42 -2.77 -1.45; Si 2.74 -1.93 -0.90; Si 0.09 -3.28 -1.24; H -2.27 1.90 1.93; O 2.99 -1.80 0.70; Si -2.13 -2.06 1.99"}, "highest_top": {"distance_from_the_lowest_site_Å": 8.0, "film's_bonds_changed_since_then": {"broken": {"O–H": 1}, "made": {"O–H": 1}}, "neighbours_Å": "H 1.61, O 2.24, O 2.53", "guest's_Bader_charge_e": 1.25, "cell's_moment_μB": 5.0, "guest's_Hirshfeld_moment_μB": 4.75, "lowest_empty_level": {"over_the_film's_valence_edge_eV": 4.42, "share_on_the_guest": 0.87}, "film's_strain_energy_eV": 6.92, "atoms_within_3.6_Å_of_the_guest_xyz": "H -1.16 1.11 -0.15; O 0.22 -2.04 -0.88; O -1.97 -1.57 0.29; O 1.06 2.37 0.91; Si -1.42 -2.27 -1.07; O 0.87 2.57 -1.69; O 1.40 0.51 2.89; O 1.34 -2.66 1.33; Si 2.09 1.66 1.95; Si 1.48 -2.97 -0.25; O 3.10 0.81 1.03; O -1.90 -1.46 -2.37; Si 0.90 3.46 -0.32"}, "hops": [{"top_eV": 1.35, "top_is": "the highest point of a pull or a band, as no saddle converged", "neighbours_at_the_top_Å": "H 1.63, O 2.12, O 2.24, O 2.30", "next_site_eV": 0.23, "neighbours_there_Å": "H 1.63, O 1.97, O 2.22, O 2.38", "guest_moves_Å": 0.4, "film's_largest_move_Å": 1.1}, {"top_eV": 2.26, "neighbours_at_the_top_Å": "H 1.62, O 2.25, O 2.33", "next_site_eV": 1.77, "neighbours_there_Å": "H 1.62, O 2.15, O 2.18", "guest_moves_Å": 5.2, "film's_largest_move_Å": 3.3, "lesser_sites_passed": 2}, {"top_eV": 2.75, "neighbours_at_the_top_Å": "H 1.61, O 2.24, O 2.53", "next_site_eV": 1.42, "neighbours_there_Å": "H 1.63, O 2.19, O 2.20, O 2.26", "guest_moves_Å": 5.8, "film's_largest_move_Å": 7.0, "lesser_sites_passed": 3}], "film's_bonds_changed_at_the_end": "none", "lasting_change_in_the_film_eV": 2.79}}, "cell 2": {"search": "4 paths that a learned potential proposed, 492 pulls (87 of them drawing together atoms of the film that had lost a bond) and 9 bands met 247 sites and 51 converged saddles, in 23,690 force calls, of which the last 4,434 gained little or nothing.", "barrier_eV": {"r²SCAN": 2.58, "r²SCAN+rVV10": 2.57, "PBEsol": 2.42, "HSE06": 2.47, "DD-PBE0": 2.51}, "r²SCAN": {"lowest_site": {"film's_bonds_changed": {"broken": {"O–H": 2}, "made": {"H–H": 1}}, "neighbours_Å": "O 1.92, O 1.92, O 2.47, O 2.62", "guest's_Bader_charge_e": 1.52, "cell's_moment_μB": 5.0, "guest's_Hirshfeld_moment_μB": 4.64, "highest_filled_level": {"over_the_film's_valence_edge_eV": 1.85, "share_on_the_guest": 0.66}, "lowest_empty_level": {"over_the_film's_valence_edge_eV": 5.58, "share_on_the_guest": 0.82}, "film's_strain_energy_eV": 7.15, "atoms_within_3.6_Å_of_the_guest_xyz": "O -1.25 -0.62 1.31; O 1.20 0.41 -1.44; O 1.31 1.46 1.49; O -1.01 -1.98 -1.39; O -1.74 2.25 -1.27; O -1.52 0.17 -2.78; O 0.58 3.12 -0.36; Si -1.46 -2.03 2.01; H -1.99 1.86 1.85; O 2.43 -0.84 2.11; Si 1.41 1.22 -2.79; Si 1.97 0.61 2.73; O -0.93 -3.18 0.97; Si 1.50 3.01 0.95; Si -1.41 -1.43 -2.86; Si -0.40 3.12 -1.65"}, "highest_top": {"distance_from_the_lowest_site_Å": 6.0, "film's_bonds_changed_since_then": {"broken": {"H–H": 1}, "made": {"O–H": 1}}, "neighbours_Å": "H 1.63, O 2.10, O 2.22", "guest's_Bader_charge_e": 1.29, "cell's_moment_μB": 5.0, "guest's_Hirshfeld_moment_μB": 4.77, "lowest_empty_level": {"over_the_film's_valence_edge_eV": 4.92, "share_on_the_guest": 0.81}, "film's_strain_energy_eV": 6.64, "atoms_within_3.6_Å_of_the_guest_xyz": "H 0.93 -0.73 -1.13; O -0.78 1.39 1.35; O -2.09 -0.52 0.56; Si -2.08 0.46 1.98; O 2.33 0.59 1.87; O 1.11 2.56 -1.67; Si -0.39 2.99 1.23; Si -2.55 -2.05 0.24; O -1.36 -3.05 0.65; O 1.22 2.94 1.30; H -2.33 -0.86 -2.56"}, "hops": [{"top_eV": 2.02, "top_is": "the highest point of a pull or a band, as no saddle converged", "neighbours_at_the_top_Å": "H 1.84, H 1.97, O 1.97, O 2.37, O 2.39, O 2.64", "next_site_eV": 0.58, "neighbours_there_Å": "H 1.67, O 1.89, O 2.51", "guest_moves_Å": 2.0, "film's_largest_move_Å": 6.8, "lesser_sites_passed": 2}, {"top_eV": 2.58, "neighbours_at_the_top_Å": "H 1.63, O 2.10, O 2.22", "next_site_eV": 1.05, "neighbours_there_Å": "H 1.67, O 1.93, O 2.16, O 2.64", "guest_moves_Å": 6.2, "film's_largest_move_Å": 6.2, "lesser_sites_passed": 7}, {"top_eV": 1.64, "neighbours_at_the_top_Å": "H 1.64, O 2.06, H 2.10, O 2.23, O 2.25", "next_site_eV": 1.1, "neighbours_there_Å": "H 1.67, O 1.92, O 2.19, O 2.29", "guest_moves_Å": 0.5, "film's_largest_move_Å": 3.6, "lesser_sites_passed": 1}, {"top_eV": 2.26, "top_is": "the highest point of a pull or a band, as no saddle converged", "neighbours_at_the_top_Å": "H 1.65, O 2.20, O 2.24, O 2.35", "next_site_eV": 1.19, "neighbours_there_Å": "H 1.67, O 1.97, O 2.32, O 2.36", "guest_moves_Å": 2.1, "film's_largest_move_Å": 3.5, "lesser_sites_passed": 3}, {"top_eV": 2.24, "neighbours_at_the_top_Å": "H 1.67, O 2.02, O 2.21, O 2.33, O 2.40", "next_site_eV": 0.76, "neighbours_there_Å": "H 1.67, O 1.95, O 2.35, O 2.47", "guest_moves_Å": 4.1, "film's_largest_move_Å": 7.0}, {"top_eV": 2.25, "neighbours_at_the_top_Å": "H 1.66, O 2.18, O 2.20, O 2.53", "next_site_eV": 1.99, "neighbours_there_Å": "H 1.64, O 2.16, O 2.24, O 2.29", "guest_moves_Å": 3.6, "film's_largest_move_Å": 6.1}], "film's_bonds_changed_at_the_end": {"broken": {"Si–O": 1, "O–H": 1, "H–H": 1}, "made": {"Si–O": 1, "O–H": 2}}, "lasting_change_in_the_film_eV": -6.38}}, "cell 3": {"search": "4 paths that a learned potential proposed, 197 pulls (54 of them drawing together atoms of the film that had lost a bond) and 9 bands met 149 sites and 18 converged saddles, in 12,519 force calls, of which the last 8,025 gained little or nothing.", "barrier_eV": {"r²SCAN": 3.31, "r²SCAN+rVV10": 3.29, "PBEsol": 2.91, "HSE06": 3.27, "DD-PBE0": 3.45}, "r²SCAN": {"lowest_site": {"film's_bonds_changed": {"broken": {"O–H": 2}, "made": {"H–H": 1}}, "neighbours_Å": "O 1.89, O 1.92, O 2.27, O 2.61", "guest's_Bader_charge_e": 1.5, "cell's_moment_μB": 5.0, "guest's_Hirshfeld_moment_μB": 4.57, "highest_filled_level": {"over_the_film's_valence_edge_eV": 2.5, "share_on_the_guest": 0.61}, "lowest_empty_level": {"over_the_film's_valence_edge_eV": 5.92, "share_on_the_guest": 0.67}, "film's_strain_energy_eV": 7.18, "atoms_within_3.6_Å_of_the_guest_xyz": "O 1.58 -1.03 -0.03; O 0.32 1.80 -0.58; O -0.85 0.61 2.01; O -2.22 -1.30 -0.41; O -2.61 1.20 0.22; Si 1.70 2.48 -0.96; Si -2.33 1.35 1.80; O 1.67 1.52 2.37; Si -3.20 0.00 -0.72; Si 0.35 1.01 3.11; Si 3.04 -1.39 0.39; O -0.95 -3.17 0.93; O 2.66 1.51 -1.90"}, "highest_top": {"distance_from_the_lowest_site_Å": 5.5, "film's_bonds_changed_since_then": {"broken": {"O–H": 1, "H–H": 1}, "made": {"O–H": 2}}, "neighbours_Å": "H 1.61, O 2.15, O 2.27", "guest's_Bader_charge_e": 1.29, "cell's_moment_μB": 5.0, "guest's_Hirshfeld_moment_μB": 4.7, "lowest_empty_level": {"over_the_film's_valence_edge_eV": 4.99, "share_on_the_guest": 0.84}, "film's_strain_energy_eV": 7.2, "atoms_within_3.6_Å_of_the_guest_xyz": "H -0.67 1.41 0.41; O 1.37 -1.32 1.00; O -1.86 -1.12 -0.66; O 0.20 0.42 -2.74; O 2.57 0.91 0.87; O -0.61 -2.95 0.68; Si 1.00 -2.90 0.67; Si -2.98 0.00 -1.13; O -2.23 1.07 -2.05; Si 2.79 -0.59 1.48; Si -1.64 -2.76 -0.55; O 1.19 3.18 0.94; Si -1.04 1.45 -3.07"}, "hops": [{"top_eV": 1.17, "neighbours_at_the_top_Å": "O 1.89, O 2.20, O 2.21, O 2.25", "next_site_eV": 0.59, "neighbours_there_Å": "H 1.68, O 1.88, O 2.23, O 2.53", "guest_moves_Å": 0.5, "film's_largest_move_Å": 2.9, "lesser_sites_passed": 2}, {"top_eV": 1.65, "neighbours_at_the_top_Å": "H 1.95, H 2.00, O 2.08, O 2.10, O 2.17, O 2.25, O 2.54", "next_site_eV": 0.19, "neighbours_there_Å": "O 1.90, O 1.93, H 2.29, O 2.47", "guest_moves_Å": 2.0, "film's_largest_move_Å": 3.0, "lesser_sites_passed": 2}, {"top_eV": 1.65, "neighbours_at_the_top_Å": "H 1.76, O 1.90, O 2.32, O 2.59", "next_site_eV": 0.63, "neighbours_there_Å": "H 1.66, O 1.90, O 2.34, O 2.48", "guest_moves_Å": 1.7, "film's_largest_move_Å": 4.1}, {"top_eV": 3.31, "top_is": "the highest point of a pull or a band, as no saddle converged", "neighbours_at_the_top_Å": "H 1.61, O 2.15, O 2.27", "next_site_eV": 2.69, "neighbours_there_Å": "H 1.64, O 2.23, O 2.33, O 2.37", "guest_moves_Å": 3.8, "film's_largest_move_Å": 2.9, "lesser_sites_passed": 2}, {"top_eV": 2.92, "neighbours_at_the_top_Å": "H 1.63, O 2.21, O 2.25", "next_site_eV": 2.12, "neighbours_there_Å": "H 1.64, O 2.16, O 2.35, O 2.36, O 2.37", "guest_moves_Å": 2.5, "film's_largest_move_Å": 3.7, "lesser_sites_passed": 1}, {"top_eV": 2.77, "top_is": "a site with next to no barrier beside it", "neighbours_at_the_top_Å": "H 1.65, O 2.09, O 2.33, O 2.44, O 2.44, O 2.52", "next_site_eV": 2.77, "neighbours_there_Å": "H 1.65, O 2.09, O 2.33, O 2.44, O 2.44, O 2.52", "guest_moves_Å": 1.2, "film's_largest_move_Å": 2.4}], "film's_bonds_changed_at_the_end": {"broken": {"O–H": 1, "H–H": 1}, "made": {"O–H": 2}}, "lasting_change_in_the_film_eV": -3.48}}}, "doubts": ["Some of these results are doubtful; see the notes after them."], "notes_on_the_results": {"doubts": ["In cell 1 the guest leaves the film damaged, so a lower way probably exists, which may be a collective one.", "The highest top in cell 3 is the highest point of a pull or a band, as no saddle converged, so it's rough."]}, "run_times": ["further relaxations at one charge, in r²SCAN at the searches' cutoff, in our DFT code, 3 runs (118 atoms): 120 to 133 s each on one H100.", "a stretch of the search for hops, in r²SCAN at the searches' cutoff, in our DFT code, 5 runs (118 atoms): 573 to 3,672 s each on one H100.", "single points in r²SCAN, with the search for lower states, in our DFT code, 11 runs (117 to 118 atoms): 170 to 857 s each on 8 vCPUs (AMD EPYC 9755).", "single points in r²SCAN, then r²SCAN+rVV10, then PBEsol, with the search for lower states, in our DFT code, 6 runs (118 atoms): 188 to 334 s each on 8 vCPUs (AMD EPYC 9755).", "single points in HSE06, then DD-PBE0, with the search for lower states, in our DFT code, 6 runs (118 atoms): 28 to 32 s each on one H100.", "relaxations of the film with the guest taken out, in r²SCAN at the searches' cutoff, in our DFT code, 3 runs (117 atoms): 500 to 648 s each on 4 vCPUs (AMD EPYC 9755).", "searches for saddles and their ends with a learned potential, and not DFT, 4 runs (118 atoms): 272 to 612 s each on one shared H100.", "saddles from proposed paths, in r²SCAN at the searches' cutoff, in our DFT code, 2 runs (118 atoms): 162 to 194 s each on one H100.", "bands that could complete a lower chain, in r²SCAN at the searches' cutoff, in our DFT code (118 atoms): 135 s on one H100."]}